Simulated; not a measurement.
{"property": "migration barrier of a dopant or an impurity", "host": "Mo", "host_structure": "bcc", "guest": "N", "defect": "interstitial N", "definition": "The highest point of the lowest path that was found on which the guest can travel without end in at least one direction, counted from the defect's lowest form (a form is a relaxed local minimum). As for diffusion in equilibrium, the path needn't pass through that form, though a guest that starts there has to get out of it first. The guest may take a host atom's site while that atom stays beside it (within 3.3 Å for the lowest form, unless the path has a lower one, and about 4.7 Å on the way). It leaves out the energy to form the defect, and any trapping at others.", "method": "Plane-wave PAW DFT in our DFT code, on the host's r²SCAN lattice, with the supercell fixed and all atoms free. Forms were relaxed from many starts and joined by climbing-image elastic bands, in r²SCAN at 420 eV, in 128 sites with 2×2×2 k-points. In all it took 13 relaxations and 10 bands in r²SCAN. r²SCAN's barrier is from single points on the deciding structures, at 520 eV with 4×4×4 k-points. It has no spin polarisation. There is no zero-point, thermal, spin–orbit or added dispersion term.", "known_errors": "r²SCAN missed 13 measured barriers of H, C, N and O in elemental metals by 0.18 eV on average (at worst 0.60 too high). No compound was checked. The search can miss a lower form or path. A second one, with other random starts and twice the effort, moved 3 of 97 barriers by over 0.1 eV. VASP, on the same structures, came within 0.02 eV of 18 r²SCAN barriers of closed-shell defects in hosts with a gap, on average, and 0.11 at worst.", "migration_barrier_eV": {"r2SCAN": 0.74}, "r2SCAN_barrier_is_for_travel": "in all three dimensions", "directions": {"about": "These are r²SCAN's as relaxed, and those by extent count from form A. Directions and planes are in the conventional cell, and stand for their equivalents, which together may span more dimensions than one path does. All but the lowest had a lighter search, and so are upper bounds.", "r2SCAN_barriers_by_extent_of_travel_eV": {"in all three dimensions": 0.8}}, "path": {"about": "Structures and energies here are r²SCAN's as relaxed, before the final single points, and energies count from form A. A letter stands for all of a form's copies by symmetry, and a hop may be taken either way. Up to five of the lowest forms are listed, with those on the path. Other atoms than those named may lie well off their sites.", "forms": {"A": {"r2SCAN_energy_eV": 0.0, "is": "N between the sites. Nearest to the guest are 2 Mo at 1.93 Å and 4 Mo at 2.19 Å."}}, "hops": [{"hop": 1, "between": ["A", "A"], "largest_moves": "N by 1.6 Å", "r2SCAN_energies_along_it_eV": [0.0, 0.4, 0.8, 0.4, 0.0], "is_the_highest": true}], "a_sequence_of_hops_that_repeats": [1], "at_the_highest_saddle": "Nearest to the guest are 4 Mo at 1.95 Å."}, "r2SCAN_as_relaxed_by_sites_in_the_supercell_eV": {"128": 0.8}, "structures": {"about": "The cells are the host's r²SCAN ones. The atoms are those within 4.5 Å of the guest, in Å from it, as r²SCAN relaxed them. The saddle needn't lie beside the lowest form.", "space_group": "Im-3m (229)", "conventional_cell_ang": [[3.151, 0.0, 0.0], [0.0, 3.151, 0.0], [0.0, 0.0, 3.151]], "supercell_ang": [[0.0, 12.605, 0.0], [12.605, 0.0, 0.0], [0.0, 0.0, -12.605]], "lowest_form": ["N 0.00 0.00 0.00", "Mo 0.00 -1.93 0.00", "Mo 0.00 1.93 0.00", "Mo 1.55 0.00 -1.55", "Mo -1.55 0.00 -1.55", "Mo 1.55 0.00 1.55", "Mo -1.55 0.00 1.55", "Mo 0.00 -1.60 3.16", "Mo 3.16 -1.60 0.00", "Mo 0.00 1.60 3.16", "Mo 3.16 1.60 0.00", "Mo 0.00 -1.60 -3.16", "Mo -3.16 -1.60 0.00", "Mo 0.00 1.60 -3.16", "Mo -3.16 1.60 0.00", "Mo 1.60 -3.19 -1.60", "Mo 1.60 -3.19 1.60", "Mo 1.60 3.19 -1.60", "Mo 1.60 3.19 1.60", "Mo -1.60 -3.19 -1.60", "Mo -1.60 -3.19 1.60", "Mo -1.60 3.19 -1.60", "Mo -1.60 3.19 1.60"], "highest_saddle": ["N 0.00 0.00 0.00", "Mo 0.00 -1.76 -0.83", "Mo 1.76 0.00 0.83", "Mo 0.00 1.76 -0.83", "Mo -1.76 0.00 0.83", "Mo 0.00 -1.60 2.40", "Mo 1.60 0.00 -2.40", "Mo -1.60 0.00 -2.40", "Mo 0.00 1.60 2.40", "Mo -1.59 -3.17 0.79", "Mo -3.17 1.59 -0.79", "Mo 1.59 3.17 0.79", "Mo -3.17 -1.59 -0.79", "Mo -1.59 3.17 0.79", "Mo 3.17 -1.59 -0.79", "Mo 1.59 -3.17 0.79", "Mo 3.17 1.59 -0.79", "Mo 1.58 0.00 3.93", "Mo 0.00 -1.58 -3.93", "Mo 0.00 1.58 -3.93", "Mo -1.58 0.00 3.93", "Mo -3.19 -1.59 2.39", "Mo -3.19 1.59 2.39", "Mo -1.59 3.19 -2.39", "Mo 3.19 -1.59 2.39", "Mo 1.59 3.19 -2.39", "Mo -1.59 -3.19 -2.39", "Mo 3.19 1.59 2.39", "Mo 1.59 -3.19 -2.39"]}, "warnings_in_any_run_including_those_set_aside": {"cutoff_below_recommended": "The cutoff of 420 eV is below the recommended 500 eV."}, "run_times": ["a stretch of the search, which is many r²SCAN relaxations and elastic bands, in our DFT code, 2 runs (129 atoms): 3,503 to 6,435 s each on 32 vCPUs (AMD EPYC).", "r²SCAN single point, at the higher cutoff and on the finer mesh, in our DFT code, 2 runs (129 atoms): 360 to 400 s each on 16 vCPUs (AMD EPYC).", "r²SCAN single point, at the higher cutoff and on the finer mesh, in our DFT code, 2 runs (129 atoms): 526 to 595 s each on 32 vCPUs (AMD EPYC)."]}